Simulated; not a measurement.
{"formula": "MnPtF6", "space_group": "R-3", "property": "electric field gradients and quadrupole couplings", "method": {"name": "r²SCAN+U (U = 1.7 eV on Mn)", "program": "dft", "known_error": "In our tests on 74 crystals, none a known magnet or with a U, 83 quadrupole couplings lay typically 10% from the measured ones, but small ones can be far off, and in four salts with nearly degenerate d orbitals Fe's Mössbauer splittings were mostly 1.6 to 3 times too large."}, "notes": ["The gradients are for atoms at rest. Vzz is the tensor's principal value of largest size. A coupling is the size of eQVzz/h, for the isotope's tabulated quadrupole moment Q (Stone, IAEA, INDC(NDS)-0833, 2021).", "Spin–orbit coupling is left out, which can move the gradients at and beside Pt. In our tests it moved some heavy elements' by next to nothing, and Bi's in Bi₂Se₃ by over half.", "The gradients are those of the magnetic state, whose order, uneven filling of the orbitals or slight distortion can give a site a gradient or an asymmetry that the structure's symmetry forbids. Where it makes a site's atoms differ, the largest is given. An NQR line leaves out the hyperfine field of that order, which would split it.", "The remaining notes are on the crystal's structure and ground state.", "In our tests on five chlorides and bromides, the gap in r²SCAN with a U was up to 1.5 eV too narrow. We have tested no fluoride, whose gap may be several eV too narrow.", "r²SCAN+U can choose the wrong magnetic order, or give one to a crystal that really has none."], "structure": {"cell": {"a": 5.079, "c": 14.205}, "sites": [["Mn", "3a", 0, 0, 0], ["Pt", "3b", 0, 0, 0.5], ["F", "18f", 0.0152, 0.3637, 0.2472]], "relaxed_in": "r²SCAN+U (U = 1.7 eV on Mn)", "starting_structure": "a measured one from the Crystallography Open Database"}, "values": {"sites": {"Mn": {"Vzz_1e21_V_per_m2": -1.05, "asymmetry": 0.0, "Vzz_axis": "along c", "isotope": "55Mn", "quadrupole_coupling_size_MHz": 8.35, "highest_NQR_line_MHz": 2.5}, "Pt": {"Vzz_1e21_V_per_m2": null}, "F": {"Vzz_1e21_V_per_m2": 22.0, "asymmetry": 0.15}}}, "ground_state": {"method": "r²SCAN+U", "program": "dft", "energy_above_hull_meV_per_atom": 0, "magnetic_order": "antiferromagnetic"}, "notes_on_the_results": {"notes": ["In 10²¹ V/m², Vzz comes out as +0.42 (asymmetry 0.33) at Pt. That isn't given as a value, since it's what is left of large parts that cancel, on which our codes have disagreed.", "By Löwdin's projections, Mn's d orbitals hold 5.13 electrons, and dxy + dx²−y² − (dxz + dyz)/2 − dz² is −0.01, with z along the axis of Vzz. These counts move charge from anions to cations, so they compare only between sites with like neighbours, and to about 0.03 electron. A positive imbalance makes Vzz more positive, but uneven p orbitals, which aren't counted, often outweigh it."]}, "run_times": {"this_property": ["r²SCAN+U single point with electric field gradients (16 atoms, 256 k-points, spin-polarised): 45 s on 16 vCPUs (AMD EPYC).", "r²SCAN+U single point (16 atoms, 256 k-points, spin-polarised): 19 s on 16 vCPUs (AMD EPYC).", "Together these used 17 vCPU-minutes."]}}